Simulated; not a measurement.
{"formula": "CaCuPdF6", "space_group": "P4_2nm", "property": "magnetic ground state among collinear orders", "method": {"name": "r²SCAN", "program": "dft", "known_error": "On insulators without a U in our tests, it told rightly whether a magnet has a net moment or is an antiferromagnet in 124 of 135, missed measured ordered moments by 0.4 μB on average, and gave an order to 9 of 22 that really have none. Its competing phases and elements may have used any of our builds. Put on one zero, their energies agreed within 0.13 meV per atom in nine of ten, but about one magnetic run in fifty ended in another state."}, "notes": ["The moments are spins alone, and a site's is that within a sphere whose radius is about 0.4 of its atom's shortest bond.", "A label such as F1 counts that element's sites, in the structure's order."], "caution": "Some of these results are doubtful; see the notes after them.", "values": {"magnetic_order": "antiferromagnetic", "kind_of_order_is_decided_in_this_method": true, "net_moment_μB_per_formula_unit": 0.0, "site_moments_μB": {"Cu": [0.76, -0.76], "Pd": [1.37, -1.37], "F1": [0.09, -0.09], "F2": [0.05, -0.05]}, "list_of_orders": [{"order": "the ground state's order (spins opposed in none of the Cu–Pd pairs at 3.43 Å, all at 3.84 Å and none of the Cu–Cu pairs at 4.90 Å)", "energy_meV_per_magnetic_atom": -34}, {"order": "Cu opposed to Pd (spins opposed in all of the Cu–Pd pairs at 3.43 Å, all at 3.84 Å and none of the Cu–Cu pairs at 4.90 Å)", "energy_meV_per_magnetic_atom": -29}, {"order": "spins opposed in none of the Cu–Pd pairs at 3.43 Å, half at 3.84 Å and all of the Cu–Cu pairs at 4.90 Å", "energy_meV_per_magnetic_atom": -27}, {"order": "parallel spins", "energy_meV_per_magnetic_atom": 0}]}, "structure": {"cell": {"a": 4.909, "c": 10.131}, "sites": [["Ca", "2a", 0, 0, 0], ["Cu", "2a", 0, 0, 0.3339], ["Pd", "2a", 0, 0, 0.6705], ["F", "4c", 0.1837, 0.1837, 0.4971], ["F", "4c", 0.1936, 0.1936, 0.1778], ["F", "4c", 0.2228, 0.2228, 0.8312]], "relaxed_in": "r²SCAN", "starting_structure": "a calculated one from the Alexandria database"}, "ground_state": {"method": "r²SCAN", "program": "dft", "energy_above_hull_meV_per_atom": 73}, "notes_on_the_results": {"notes": ["By their coarse meshes of k-points, the list's energies can be several meV off.", "Spins are parallel out to 3.41 Å, and opposed in all of the Cu–Pd pairs at 3.85 Å and in none of the Cu–Cu pairs at 4.91 Å. The spins form alternating (100) layers, 2.5 Å apart.", "This is the lowest state found from 16 collinear starts. The list's distances and energies, per Cu or Pd atom, are from rougher runs with fewer k-points, on the structure relaxed from parallel spins. With the two compared states relaxed and with the full k-points, this state lies 37 meV per Cu or Pd atom below parallel spins. The list leaves out further states, from −23 up.", "Without a U, the gap in r²SCAN of a compound with moments on an open d shell can be several times too narrow."]}}